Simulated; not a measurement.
{"formula": "Y4Ti3GeO14", "space_group": "R-3m", "property": "spin–orbit splittings at the band edges", "method": {"name": "r²SCAN with spin–orbit coupling", "program": "dft", "known_error": "In our tests on 11 semiconductors with no atom heavier than tellurium, r²SCAN's split-off energies were typically 5% under the measured ones (in Carrier and Wei, arXiv:cond-mat/0403409), while its gaps are usually too narrow, and its spin splittings have had only one test against measurement (Sakano et al., arXiv:1205.3005)."}, "notes": ["The bands, and so the gap, were made self-consistent with spin–orbit coupling, with no atom moved.", "The crystal has an inversion, which with time reversal keeps every level twofold, so no band's spins are split.", "Coordinates of k are in the reciprocal axes of the conventional cell.", "The remaining notes are on the crystal's structure and ground state.", "In a wide-gap oxide of Ti, V, Nb, Ta, Mo or W, the gap in r²SCAN is typically 0 to 15% below the measured edge of absorption, by our tests."], "structure": {"cell": {"a": 7.116, "c": 17.373}, "sites": [["Y", "3a", 0, 0, 0], ["Y", "9d", 0.5, 0, 0.5], ["Ti", "9e", 0.5, 0, 0], ["Ge", "3b", 0, 0, 0.5], ["O", "6c", 0, 0, 0.1255], ["O", "18h", 0.132, 0.868, 0.4435], ["O", "18h", 0.1362, 0.8638, 0.6949]], "relaxed_in": "r²SCAN", "starting_structure": "a guess, made by putting other elements into another crystal's structure, and relaxing or resizing it with learned potentials"}, "values": {"r²SCAN_gap_without_the_coupling_eV": 3.24, "r²SCAN_gap_with_the_coupling_eV": 3.24, "valence_top_at": "zone-boundary point k = (0, 0.5, 1)", "conduction_bottom_at": "Γ", "valence_spin_splitting_meV": 0, "valence_spin_splitting_coefficient_α_eV_Å": 0, "conduction_spin_splitting_meV": 0, "conduction_spin_splitting_coefficient_α_eV_Å": 0}, "ground_state": {"method": "r²SCAN", "program": "dft", "energy_above_hull_meV_per_atom": 6, "magnetic_order": "none"}, "notes_on_the_results": {"notes": ["Without the coupling, the conduction edge at Γ has three levels within 117 meV. With it, the second pair of levels there lies 110 meV higher than the first, and the third 125 meV higher. The closest fit to one threefold level has a split-off energy of 21 meV. That doesn't count as a value, since unrelated levels can fit so small an energy by chance.", "Without the coupling, the valence edge isn't a threefold level that lies clear of the other bands, so it gets no split-off energy."]}, "run_times": {"this_property": ["r²SCAN+SOC single point with band energies (22 atoms, 50 k-points, with a search for the band edges over many further k-points): 19 s on 16 vCPUs (AMD EPYC)."]}}